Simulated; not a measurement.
{"formula": "RbPbTiCl6", "space_group": "P1", "property": "band gap", "method": {"name": "HSE06, without phonons or spin–orbit coupling, but for the values that name the coupling", "program": "dft", "known_error": "In our tests on 44 magnetic insulators of 3d metals, HSE06 missed the measured gap, mostly an edge of absorption, by 0.7 eV on average, and was usually too wide."}, "notes": ["The least direct gap is taken within one spin.", "HSE06's band edges were sought on its k-mesh, at points where the ground state's bands lie at or near their edges, and where its own levels pointed to a narrower gap. So a place that symmetry doesn't fix is usually taken from those bands, and is only rough.", "Excitations within a partly filled d shell can absorb light far below this gap.", "That is with the moments along c, and is only an estimate, since a magnet's band edges may be other states in the two methods.", "Coordinates of k are in the reciprocal axes of the conventional cell.", "The remaining notes are on the crystal's structure and ground state.", "r²SCAN+U+rVV10 can choose the wrong magnetic order, or give one to a crystal that really has none.", "A U can give moments to a compound with one d electron that really has none, as it does the metal SrVO₃, and VO₂, whose ions really pair.", "With a U, an order of the d orbitals can distort a crystal far more than it really does."], "caution": "The crystal's structure or ground state is in some doubt; see the notes after the results.", "values": {"band_gap_eV": 2.69, "gap_type": "indirect", "valence_top_at": "near k = (0.38, −0.3, 0.25)", "conduction_bottom_at": "Γ", "least_direct_gap_eV": 2.74, "least_direct_gap_at": "near k = (0.47, −0.28, 0.17)", "band_gap_with_spin_orbit_eV": 2.65, "sizes_of_the_largest_moments_within_atomic_spheres_μB": {"Ti": 0.81}}, "structure": {"cell": {"a": 5.725, "b": 6.875, "c": 6.901, "alpha": 61.01, "beta": 89.94, "gamma": 89.64}, "sites": [["Rb", "1a", 0, 0, 0], ["Pb", "1a", 0.3948, 0.3238, 0.3323], ["Ti", "1a", 0.2973, 0.6674, 0.6634], ["Cl", "1a", 0.0474, 0.5447, 0.4595], ["Cl", "1a", 0.0496, 0.0054, 0.5366], ["Cl", "1a", 0.0506, 0.4625, 0.9992], ["Cl", "1a", 0.5176, 0.3284, 0.7564], ["Cl", "1a", 0.5203, 0.9004, 0.3305], ["Cl", "1a", 0.5222, 0.7632, 0.8915]], "relaxed_in": "r²SCAN+U+rVV10 (U = 1.4 eV on Ti)", "starting_structure": "a calculated one from the Alexandria database"}, "ground_state": {"method": "r²SCAN+U+rVV10", "program": "dft", "energy_above_hull_meV_per_atom": 23, "band_gap_eV": 1.75, "band_gap_with_spin_orbit_eV": 1.71, "magnetic_order": "ferromagnetic", "kind_of_order_is_decided_in_this_method": false}, "notes_on_the_results": {"notes": ["Both edges belong to the majority spin.", "The gap with spin–orbit coupling is HSE06's, less the 0.04 eV that the coupling takes from the gap in r²SCAN+U+rVV10 on this structure.", "The remaining notes are on the crystal's structure and ground state.", "The crystal's relaxation moved far from the starting structure.", "The crystal's relaxation began in space group P312 with 9 atoms in the primitive cell, and didn't keep that symmetry.", "The magnetic order is undecided, since the lowest states are too close to rank with confidence.", "The gap depends on the order: in r²SCAN+U+rVV10 and on the same k-points, another state, with opposed spins and no net moment, has a gap that is 0.06 eV wider."]}, "run_times": {"this_property": ["HSE06 single point with band energies (9 atoms, 36 k-points, bands at 9 k-points, spin-polarised): 2.4 min on 16 vCPUs (Intel Xeon)."]}}